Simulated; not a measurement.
{"formula": "Sr3WO6", "space_group": "R-3", "property": "point defect", "of": {"defect": "interstitial H"}, "method": {"name": "DD-RSH-CAM supercell at one k-point, with the atoms held where r²SCAN left them after a search in PBEsol, and corrected for its size", "program": "VASP 6.6.1, with our DFT code for the band gap and the permittivities, and pydefect 0.10.1 for the correction"}, "notes": ["Charges from +1 to −1 were calculated, in a supercell of 60 atoms whose images lie 9.8 Å apart. There, at one mean-value k-point, away from Γ, VASP relaxed twelve defect structures with PBEsol, and then, with r²SCAN, the best at each charge that the defect held. A relaxation stops, often at its first step in the second functional, once it is predicted to gain under 4 meV more in the first or 8 meV in the second, and that gain is counted. One that runs out of steps may have up to 50 meV left. The size correction (after Kumagai and Oba) uses a static permittivity of 11.9 to 13.5 by axis.", "Only its likeliest places were calculated, so a lower one may have been missed. Only the nearest neighbours are listed, so longer bonds may be left out.", "The remaining notes are on the crystal's structure and ground state.", "In a wide-gap oxide of Ti, V, Nb, Ta, Mo or W, the gap in r²SCAN is typically 0 to 15% below the measured edge of absorption, by our tests."], "structure": {"cell": {"a": 9.828, "c": 11.479}, "sites": [["Sr", "18f", 0.0403, 0.2696, 0.2061], ["W", "3a", 0, 0, 0], ["W", "3b", 0, 0, 0.5], ["O", "18f", 0.0256, 0.1707, 0.9013], ["O", "18f", 0.0259, 0.1764, 0.4071]], "relaxed_in": "r²SCAN", "starting_structure": "a calculated one from the Alexandria database"}, "values": {"host_band_gap_eV": 6.36, "stable_charges": [1, 0, -1], "transition_levels": [{"charges": "+1/0", "above_valence_band_eV": 4.78, "below_conduction_band_eV": 1.58}, {"charges": "0/-1", "above_valence_band_eV": 5.31, "below_conduction_band_eV": 1.06}]}, "ground_state": {"method": "r²SCAN", "program": "our DFT code", "energy_above_hull_meV_per_atom": 22, "magnetic_order": "none"}, "notes_on_the_results": {"notes": ["VASP then ran DD-RSH-CAM on four of the defect's structures and on the perfect cell, with the atoms held. Those are the states that were stable in r²SCAN or might become so, and the hybrid hasn't tested any other charge. The valence-band top is the perfect cell's highest level, moved by r²SCAN's step from its k-point to the true top, and the gap of 6.4 eV is DD-RSH-CAM's by our DFT code. These values leave out spin–orbit coupling, which narrows the ground state's gap by 0.06 eV. DD-RSH-CAM's share of exact exchange falls from 100% at short range to 28% at long range, which is the inverse of the crystal's electronic permittivity, and is half way between at 0.4 Å. Where a band edge is made of d levels whose shell isn't full, DD-RSH-CAM's gap can be far too wide: by 1 to 3 eV in the monoxides from MnO to NiO (Liu et al., 2020, J. Phys.: Condens. Matter 32, 015502). In our tests it is 0.7 eV too wide in TiO₂, whose shell is empty, and in LiCoO₂, whose cobalt has no moment, it is 6.5 eV where HSE06 gives 4.2.", "As the Fermi level rises through the gap, the defect's charge goes from +1 to 0, then −1. (+1/0) lies 4.78 eV above the valence-band top and 1.58 eV below the conduction-band bottom. (0/−1) lies 5.31 eV above the valence-band top and 1.06 eV below the conduction-band bottom.", "Counting from the valence-band top, the study from r²SCAN's energies, in HSE06's gap of 4.7 eV, has (+1/0) at 3.63 eV; (0/−1) at 3.76 eV. That puts (+1/0) 1.10 eV and (0/−1) 0.98 eV below HSE06's conduction-band bottom. That study's energy at a charge of 0 isn't plain r²SCAN's, whose self-interaction tends to spread a carrier. The trapped electron's energy is taken from its orbital, as calculated in the same structure without that carrier.", "At a charge of +1, it has 1 O at 0.98 Å. At a charge of 0, with one unpaired electron and 83% of the atoms' spin on one W, it has 1 O at 0.97 Å. At a charge of −1, it has 4 Sr at 2.35 to 2.45 Å and 6 O at 2.56 to 2.84 Å.", "With self-interaction taken out, the study in r²SCAN traps an electron 1.10 eV from the conduction-band bottom, at a charge of 0. Methods can differ by half an eV or more on such a carrier, even on one structure.", "The remaining notes are on the crystal's structure and ground state.", "The crystal lies 22 meV per atom above another structure of this formula, one from the Materials Project in space group P1."], "on_the_method": {"known_error": "This sort of defect wasn't checked systematically, but donors' levels deeper than 0.1 eV were 0.4 eV from measured ones on average, and anion vacancies' 0.2 eV."}}, "run_times": {"this_property": ["Our DFT code, r²SCAN DFPT permittivity and Born charges with their ground state (20 atoms, 32 k-points, further k-points of its own for the field's response): 14 s on 16 vCPUs (AMD EPYC).", "Our DFT code, RPA@r²SCAN dielectric matrix at one q-point with its ground state (20 atoms, 4 k-points, 1,335 empty bands, 150 eV screening cutoff): 28 s on 16 vCPUs (Intel Xeon).", "Our DFT code, DD-RSH-CAM single point (20 atoms, 3×3×3 k-mesh): 70 s on 16 vCPUs (Intel Xeon).", "Our DFT code, DD-RSH-CAM's screened stand-in single point with band energies (20 atoms, 3×3×3 k-mesh, bands at 1 k-point): 64 s on 16 vCPUs (Intel Xeon).", "Our DFT code, r²SCAN single point (20 atoms, 32 k-points): 9 s on 4 vCPUs (Intel Xeon).", "Our DFT code, HSE06 single point with band energies (20 atoms, 3×3×3 k-mesh, bands at 1 k-point): 35 s on 16 vCPUs (AMD EPYC).", "Our DFT code, r²SCAN single point with band energies (20 atoms, 54 k-points, bands at 4 k-points): 16 s on 4 vCPUs (Intel Xeon).", "Our DFT code, r²SCAN DFPT Γ-point phonons, permittivity and Born charges with their ground state (20 atoms, 32 k-points, further k-points of its own for the field's response): 34 s on 16 vCPUs (AMD EPYC).", "pydefect, finite-size charge corrections, 18 runs: 2 to 3 s each on 4 vCPUs, summing to 37 s.", "Its runs, timed or not, include those on the perfect crystal, and the semilocal search for the defect's structures."]}}